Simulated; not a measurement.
{"formula": "SrMg3SiN4", "space_group": "I4_1/a", "property": "infrared spectrum", "method": {"name": "r²SCAN, from the harmonic vibrations at Γ and the Born charges", "program": "dft", "known_error": "In our tests of r²SCAN on 200 measured infrared and Raman lines of 41 crystals, half of the frequencies were within 1.6% and nine in ten within 7%, soft ones worst, but no intensity was compared with a measurement."}, "notes": ["By symmetry, the optical modes are 27Ag + 27Bg + 27Eg, seen in Raman spectra alone; 26Au + 26Eu, seen in infrared spectra alone; and 27Bu, seen in neither.", "Only a few kinds of bond are examined in naming a mode's motion, so it may also stretch others.", "The lines are at their harmonic, transverse frequencies. Stability away from Γ wasn't calculated. Intensities are areas, averaged over directions and for a mole of the formula as it's written. A relative one has the largest as 100, and is null where symmetry forbids the line. Brackets give the direction of the field that is absorbed. Only the main shares of the kinetic energy are given.", "The remaining notes are on the crystal's structure and ground state.", "The gap in r²SCAN is typically 20 to 30% too narrow, by our tests."], "structure": {"origin_choice": 2, "cell": {"a": 11.519, "c": 13.543}, "sites": [["Sr", "16f", 0.2393, 0.0113, 0.3248], ["Mg", "16f", 0.0032, 0.3898, 0.8204], ["Mg", "16f", 0.0213, 0.4104, 0.5604], ["Mg", "16f", 0.0264, 0.4044, 0.0621], ["Si", "16f", 0.0358, 0.427, 0.3064], ["N", "16f", 0.0436, 0.096, 0.4171], ["N", "16f", 0.0531, 0.0767, 0.2001], ["N", "16f", 0.0804, 0.0749, 0.6856], ["N", "16f", 0.0934, 0.086, 0.9485]], "relaxed_in": "r²SCAN", "starting_structure": "a measured one from the Crystallography Open Database"}, "values": {"infrared_active_lines": 52, "strongest_line_cm-1": 736, "its_intensity_km_per_mol": 1191, "total_intensity_km_per_mol": 8540, "highest_polar_longitudinal_frequency_cm-1": 861, "lines": [{"frequency_cm-1": 49, "symmetry": "Ag", "relative_intensity": null, "raman_active": true, "kinetic_energy": "Sr 94%"}, {"frequency_cm-1": 55, "symmetry": "Au (∥ c)", "relative_intensity": 4, "raman_active": false, "kinetic_energy": "Sr 78%"}, {"frequency_cm-1": 91, "symmetry": "Eg", "relative_intensity": null, "raman_active": true, "kinetic_energy": "Sr 94%"}, {"frequency_cm-1": 91, "symmetry": "Eu (⊥ c)", "relative_intensity": 7, "raman_active": false, "kinetic_energy": "Sr 90%"}, {"frequency_cm-1": 93, "symmetry": "Bu", "relative_intensity": null, "raman_active": false, "kinetic_energy": "Sr 89%"}, {"frequency_cm-1": 95, "symmetry": "Ag", "relative_intensity": null, "raman_active": true, "kinetic_energy": "Sr 87%"}, {"frequency_cm-1": 100, "symmetry": "Bg", "relative_intensity": null, "raman_active": true, "kinetic_energy": "Sr 90%"}, {"frequency_cm-1": 113, "symmetry": "Bg", "relative_intensity": null, "raman_active": true, "kinetic_energy": "Sr 82%"}, {"frequency_cm-1": 115, "symmetry": "Au (∥ c)", "relative_intensity": 2, "raman_active": false, "kinetic_energy": "Sr 72%, Mg 17%"}, {"frequency_cm-1": 116, "symmetry": "Eg", "relative_intensity": null, "raman_active": true, "kinetic_energy": "Sr 91%"}, {"frequency_cm-1": 123, "symmetry": "Bu", "relative_intensity": null, "raman_active": false, "kinetic_energy": "Sr 89%"}, {"frequency_cm-1": 123, "symmetry": "Eu (⊥ c)", "relative_intensity": 13, "raman_active": false, "kinetic_energy": "Sr 83%"}, {"frequency_cm-1": 126, "symmetry": "Au (∥ c)", "relative_intensity": 2, "raman_active": false, "kinetic_energy": "Sr 66%, Mg 24%"}, {"frequency_cm-1": 129, "symmetry": "Ag", "relative_intensity": null, "raman_active": true, "kinetic_energy": "Sr 75%"}, {"frequency_cm-1": 145, "symmetry": "Eg", "relative_intensity": null, "raman_active": true, "kinetic_energy": "Sr 79%"}, {"frequency_cm-1": 156, "symmetry": "Bg", "relative_intensity": null, "raman_active": true, "kinetic_energy": "Mg 48%, N 28%"}, {"frequency_cm-1": 157, "symmetry": "Eu (⊥ c)", "relative_intensity": 12, "raman_active": false, "kinetic_energy": "Sr 58%, Mg 25%"}, {"frequency_cm-1": 161, "symmetry": "Bu", "relative_intensity": null, "raman_active": false, "kinetic_energy": "Sr 77%"}, {"frequency_cm-1": 161, "symmetry": "Au (∥ c)", "relative_intensity": 0, "raman_active": false, "kinetic_energy": "Mg 71%, N 15%"}, {"frequency_cm-1": 164, "symmetry": "Ag", "relative_intensity": null, "raman_active": true, "kinetic_energy": "Mg 52%, N 21%, Sr 16%"}, {"frequency_cm-1": 169, "symmetry": "Bg", "relative_intensity": null, "raman_active": true, "kinetic_energy": "Sr 89%"}, {"frequency_cm-1": 170, "symmetry": "Au (∥ c)", "relative_intensity": 0, "raman_active": false, "kinetic_energy": "Mg 54%, Sr 26%, N 17%"}, {"frequency_cm-1": 176, "symmetry": "Eu (⊥ c)", "relative_intensity": 3, "raman_active": false, "kinetic_energy": "Mg 45%, N 33%"}, {"frequency_cm-1": 184, "symmetry": "Eg", "relative_intensity": null, "raman_active": true, "kinetic_energy": "Mg 69%, N 17%"}, {"frequency_cm-1": 184, "symmetry": "Bu", "relative_intensity": null, "raman_active": false, "kinetic_energy": "Mg 50%, N 33%"}, {"frequency_cm-1": 186, "symmetry": "Au (∥ c)", "relative_intensity": 0, "raman_active": false, "kinetic_energy": "Mg 73%, N 19%"}, {"frequency_cm-1": 190, "symmetry": "Bu", "relative_intensity": null, "raman_active": false, "kinetic_energy": "N 38%, Mg 31%, Si 16%"}, {"frequency_cm-1": 194, "symmetry": "Eg", "relative_intensity": null, "raman_active": true, "kinetic_energy": "Mg 37%, N 33%, Sr 16%"}, {"frequency_cm-1": 197, "symmetry": "Bg", "relative_intensity": null, "raman_active": true, "kinetic_energy": "N 47%, Mg 33%"}, {"frequency_cm-1": 200, "symmetry": "Eu (⊥ c)", "relative_intensity": 5, "raman_active": false, "kinetic_energy": "Mg 75%, N 19%"}, {"frequency_cm-1": 204, "symmetry": "Ag", "relative_intensity": null, "raman_active": true, "kinetic_energy": "Mg 37%, N 30%, Sr 19%"}, {"frequency_cm-1": 207, "symmetry": "Bu", "relative_intensity": null, "raman_active": false, "kinetic_energy": "Mg 65%, N 29%"}, {"frequency_cm-1": 211, "symmetry": "Eu (⊥ c)", "relative_intensity": 3, "raman_active": false, "kinetic_energy": "Mg 64%, N 26%"}, {"frequency_cm-1": 211, "symmetry": "Bg", "relative_intensity": null, "raman_active": true, "kinetic_energy": "N 45%, Mg 45%"}, {"frequency_cm-1": 218, "symmetry": "Ag", "relative_intensity": null, "raman_active": true, "kinetic_energy": "Mg 46%, N 41%"}, {"frequency_cm-1": 228, "symmetry": "Au (∥ c)", "relative_intensity": 0, "raman_active": false, "kinetic_energy": "N 39%, Mg 39%"}, {"frequency_cm-1": 238, "symmetry": "Eu (⊥ c)", "relative_intensity": 8, "raman_active": false, "kinetic_energy": "Mg 67%, N 19%"}, {"frequency_cm-1": 250, "symmetry": "Eg", "relative_intensity": null, "raman_active": true, "kinetic_energy": "Mg 53%, N 31%"}, {"frequency_cm-1": 251, "symmetry": "Bu", "relative_intensity": null, "raman_active": false, "kinetic_energy": "Mg 53%, N 35%"}, {"frequency_cm-1": 254, "symmetry": "Au (∥ c)", "relative_intensity": 0, "raman_active": false, "kinetic_energy": "N 56%, Mg 38%"}, {"frequency_cm-1": 255, "symmetry": "Eu (⊥ c)", "relative_intensity": 63, "raman_active": false, "kinetic_energy": "Mg 58%, N 29%"}, {"frequency_cm-1": 258, "symmetry": "Eg", "relative_intensity": null, "raman_active": true, "kinetic_energy": "Mg 68%, N 21%"}, {"frequency_cm-1": 261, "symmetry": "Bg", "relative_intensity": null, "raman_active": true, "kinetic_energy": "Mg 74%, N 21%"}, {"frequency_cm-1": 263, "symmetry": "Ag", "relative_intensity": null, "raman_active": true, "kinetic_energy": "Mg 71%, N 23%"}, {"frequency_cm-1": 269, "symmetry": "Bg", "relative_intensity": null, "raman_active": true, "kinetic_energy": "Mg 47%, N 32%"}, {"frequency_cm-1": 269, "symmetry": "Bu", "relative_intensity": null, "raman_active": false, "kinetic_energy": "Mg 65%, N 27%"}, {"frequency_cm-1": 276, "symmetry": "Bu", "relative_intensity": null, "raman_active": false, "kinetic_energy": "Mg 66%, N 23%"}, {"frequency_cm-1": 276, "symmetry": "Eg", "relative_intensity": null, "raman_active": true, "kinetic_energy": "Mg 60%, N 33%"}, {"frequency_cm-1": 281, "symmetry": "Eu (⊥ c)", "relative_intensity": 3, "raman_active": false, "kinetic_energy": "Mg 54%, N 31%"}, {"frequency_cm-1": 286, "symmetry": "Bg", "relative_intensity": null, "raman_active": true, "kinetic_energy": "Mg 73%, N 19%"}, {"frequency_cm-1": 293, "symmetry": "Eg", "relative_intensity": null, "raman_active": true, "kinetic_energy": "Mg 58%, N 29%"}, {"frequency_cm-1": 301, "symmetry": "Ag", "relative_intensity": null, "raman_active": true, "kinetic_energy": "Mg 82%"}, {"frequency_cm-1": 307, "symmetry": "Eg", "relative_intensity": null, "raman_active": true, "kinetic_energy": "Mg 58%, N 27%"}, {"frequency_cm-1": 307, "symmetry": "Bg", "relative_intensity": null, "raman_active": true, "kinetic_energy": "Mg 61%, N 33%"}, {"frequency_cm-1": 309, "symmetry": "Au (∥ c)", "relative_intensity": 0, "raman_active": false, "kinetic_energy": "Mg 72%, N 25%"}, {"frequency_cm-1": 311, "symmetry": "Ag", "relative_intensity": null, "raman_active": true, "kinetic_energy": "Mg 60%, N 29%"}, {"frequency_cm-1": 314, "symmetry": "Bu", "relative_intensity": null, "raman_active": false, "kinetic_energy": "Mg 73%, N 19%"}, {"frequency_cm-1": 318, "symmetry": "Eg", "relative_intensity": null, "raman_active": true, "kinetic_energy": "Mg 58%, N 33%"}, {"frequency_cm-1": 321, "symmetry": "Eu (⊥ c)", "relative_intensity": 1, "raman_active": false, "kinetic_energy": "Mg 47%, N 39%"}, {"frequency_cm-1": 326, "symmetry": "Ag", "relative_intensity": null, "raman_active": true, "kinetic_energy": "Mg 60%, N 33%"}, {"frequency_cm-1": 327, "symmetry": "Bg", "relative_intensity": null, "raman_active": true, "kinetic_energy": "Mg 54%, N 30%, Si 15%"}, {"frequency_cm-1": 330, "symmetry": "Ag", "relative_intensity": null, "raman_active": true, "kinetic_energy": "Mg 40%, N 39%, Si 21%"}, {"frequency_cm-1": 331, "symmetry": "Bu", "relative_intensity": null, "raman_active": false, "kinetic_energy": "Mg 47%, Si 27%, N 25%"}, {"frequency_cm-1": 333, "symmetry": "Au (∥ c)", "relative_intensity": 0, "raman_active": false, "kinetic_energy": "Mg 57%, Si 21%, N 21%"}, {"frequency_cm-1": 337, "symmetry": "Eu (⊥ c)", "relative_intensity": 3, "raman_active": false, "kinetic_energy": "Mg 58%, N 40%"}, {"frequency_cm-1": 339, "symmetry": "Bu", "relative_intensity": null, "raman_active": false, "kinetic_energy": "Mg 59%, N 33%"}, {"frequency_cm-1": 342, "symmetry": "Au (∥ c)", "relative_intensity": 0, "raman_active": false, "kinetic_energy": "Mg 41%, Si 30%, N 29%"}, {"frequency_cm-1": 346, "symmetry": "Bg", "relative_intensity": null, "raman_active": true, "kinetic_energy": "Mg 50%, N 25%, Si 24%"}, {"frequency_cm-1": 347, "symmetry": "Eg", "relative_intensity": null, "raman_active": true, "kinetic_energy": "N 47%, Mg 39%"}, {"frequency_cm-1": 353, "symmetry": "Bu", "relative_intensity": null, "raman_active": false, "kinetic_energy": "Mg 61%, N 34%"}, {"frequency_cm-1": 355, "symmetry": "Eg", "relative_intensity": null, "raman_active": true, "kinetic_energy": "N 63%, Mg 34%"}, {"frequency_cm-1": 363, "symmetry": "Ag", "relative_intensity": null, "raman_active": true, "kinetic_energy": "Mg 43%, N 41%, Si 16%"}, {"frequency_cm-1": 363, "symmetry": "Eu (⊥ c)", "relative_intensity": 5, "raman_active": false, "kinetic_energy": "Mg 61%, N 34%"}, {"frequency_cm-1": 367, "symmetry": "Au (∥ c)", "relative_intensity": 0, "raman_active": false, "kinetic_energy": "Mg 53%, N 39%"}, {"frequency_cm-1": 372, "symmetry": "Bg", "relative_intensity": null, "raman_active": true, "kinetic_energy": "Mg 69%, N 25%"}, {"frequency_cm-1": 382, "symmetry": "Eu (⊥ c)", "relative_intensity": 2, "raman_active": false, "kinetic_energy": "N 50%, Mg 40%"}, {"frequency_cm-1": 383, "symmetry": "Eg", "relative_intensity": null, "raman_active": true, "kinetic_energy": "Mg 66%, N 18%, Si 15%"}, {"frequency_cm-1": 387, "symmetry": "Ag", "relative_intensity": null, "raman_active": true, "kinetic_energy": "N 49%, Mg 45%"}, {"frequency_cm-1": 389, "symmetry": "Ag", "relative_intensity": null, "raman_active": true, "kinetic_energy": "Mg 62%, N 23%, Si 15%"}, {"frequency_cm-1": 393, "symmetry": "Au (∥ c)", "relative_intensity": 0, "raman_active": false, "kinetic_energy": "N 48%, Mg 48%", "motion": "stretches Mg–N"}, {"frequency_cm-1": 394, "symmetry": "Bg", "relative_intensity": null, "raman_active": true, "kinetic_energy": "N 48%, Mg 32%, Si 19%"}, {"frequency_cm-1": 397, "symmetry": "Ag", "relative_intensity": null, "raman_active": true, "kinetic_energy": "Mg 61%, N 27%"}, {"frequency_cm-1": 405, "symmetry": "Bu", "relative_intensity": null, "raman_active": false, "kinetic_energy": "Mg 45%, Si 29%, N 25%"}, {"frequency_cm-1": 407, "symmetry": "Eu (⊥ c)", "relative_intensity": 5, "raman_active": false, "kinetic_energy": "N 47%, Mg 42%"}, {"frequency_cm-1": 412, "symmetry": "Bu", "relative_intensity": null, "raman_active": false, "kinetic_energy": "Mg 39%, N 34%, Si 26%"}, {"frequency_cm-1": 412, "symmetry": "Bg", "relative_intensity": null, "raman_active": true, "kinetic_energy": "Mg 64%, N 26%"}, {"frequency_cm-1": 415, "symmetry": "Eg", "relative_intensity": null, "raman_active": true, "kinetic_energy": "Mg 52%, N 36%"}, {"frequency_cm-1": 420, "symmetry": "Au (∥ c)", "relative_intensity": 1, "raman_active": false, "kinetic_energy": "Mg 46%, N 39%"}, {"frequency_cm-1": 439, "symmetry": "Ag", "relative_intensity": null, "raman_active": true, "kinetic_energy": "Mg 60%, N 37%", "motion": "stretches Mg–N"}, {"frequency_cm-1": 440, "symmetry": "Bu", "relative_intensity": null, "raman_active": false, "kinetic_energy": "N 57%, Mg 42%"}, {"frequency_cm-1": 442, "symmetry": "Eg", "relative_intensity": null, "raman_active": true, "kinetic_energy": "Mg 55%, N 37%", "motion": "stretches Mg–N"}, {"frequency_cm-1": 444, "symmetry": "Eu (⊥ c)", "relative_intensity": 8, "raman_active": false, "kinetic_energy": "Mg 45%, N 35%, Si 19%", "motion": "stretches Mg–N"}, {"frequency_cm-1": 454, "symmetry": "Bg", "relative_intensity": null, "raman_active": true, "kinetic_energy": "Mg 55%, N 43%", "motion": "stretches Mg–N"}, {"frequency_cm-1": 455, "symmetry": "Au (∥ c)", "relative_intensity": 34, "raman_active": false, "kinetic_energy": "Mg 48%, N 45%", "motion": "stretches Mg–N"}, {"frequency_cm-1": 463, "symmetry": "Eg", "relative_intensity": null, "raman_active": true, "kinetic_energy": "N 47%, Mg 47%", "motion": "stretches Mg–N"}, {"frequency_cm-1": 464, "symmetry": "Bg", "relative_intensity": null, "raman_active": true, "kinetic_energy": "Mg 54%, N 43%", "motion": "stretches Mg–N"}, {"frequency_cm-1": 465, "symmetry": "Bu", "relative_intensity": null, "raman_active": false, "kinetic_energy": "Mg 54%, N 39%", "motion": "stretches Mg–N"}, {"frequency_cm-1": 477, "symmetry": "Au (∥ c)", "relative_intensity": 4, "raman_active": false, "kinetic_energy": "N 59%, Mg 39%", "motion": "stretches Mg–N"}, {"frequency_cm-1": 478, "symmetry": "Ag", "relative_intensity": null, "raman_active": true, "kinetic_energy": "Mg 58%, N 36%", "motion": "stretches Mg–N"}, {"frequency_cm-1": 481, "symmetry": "Eu (⊥ c)", "relative_intensity": 33, "raman_active": false, "kinetic_energy": "Mg 56%, N 34%", "motion": "stretches Mg–N"}, {"frequency_cm-1": 487, "symmetry": "Bu", "relative_intensity": null, "raman_active": false, "kinetic_energy": "N 65%, Mg 34%", "motion": "turns SiN₄ groups"}, {"frequency_cm-1": 490, "symmetry": "Bg", "relative_intensity": null, "raman_active": true, "kinetic_energy": "N 60%, Mg 31%", "motion": "stretches Mg–N"}, {"frequency_cm-1": 494, "symmetry": "Eu (⊥ c)", "relative_intensity": 20, "raman_active": false, "kinetic_energy": "N 52%, Mg 43%", "motion": "stretches Mg–N"}, {"frequency_cm-1": 495, "symmetry": "Eg", "relative_intensity": null, "raman_active": true, "kinetic_energy": "N 47%, Mg 32%, Si 22%", "motion": "stretches Mg–N"}, {"frequency_cm-1": 497, "symmetry": "Au (∥ c)", "relative_intensity": 12, "raman_active": false, "kinetic_energy": "N 66%, Mg 30%", "motion": "stretches Mg–N"}, {"frequency_cm-1": 503, "symmetry": "Au (∥ c)", "relative_intensity": 20, "raman_active": false, "kinetic_energy": "Mg 47%, N 45%", "motion": "stretches Mg–N"}, {"frequency_cm-1": 503, "symmetry": "Eg", "relative_intensity": null, "raman_active": true, "kinetic_energy": "N 64%, Mg 33%", "motion": "stretches Mg–N"}, {"frequency_cm-1": 510, "symmetry": "Bu", "relative_intensity": null, "raman_active": false, "kinetic_energy": "N 68%, Mg 29%", "motion": "stretches Mg–N"}, {"frequency_cm-1": 511, "symmetry": "Ag", "relative_intensity": null, "raman_active": true, "kinetic_energy": "N 70%, Mg 26%", "motion": "stretches Mg–N"}, {"frequency_cm-1": 519, "symmetry": "Eu (⊥ c)", "relative_intensity": 8, "raman_active": false, "kinetic_energy": "N 73%, Mg 20%", "motion": "bends SiN₄ groups"}, {"frequency_cm-1": 523, "symmetry": "Ag", "relative_intensity": null, "raman_active": true, "kinetic_energy": "N 68%, Mg 24%", "motion": "stretches Mg–N"}, {"frequency_cm-1": 526, "symmetry": "Bg", "relative_intensity": null, "raman_active": true, "kinetic_energy": "N 58%, Mg 27%", "motion": "stretches Mg–N"}, {"frequency_cm-1": 540, "symmetry": "Bg", "relative_intensity": null, "raman_active": true, "kinetic_energy": "N 82%, Mg 17%", "motion": "bends SiN₄ groups"}, {"frequency_cm-1": 543, "symmetry": "Eg", "relative_intensity": null, "raman_active": true, "kinetic_energy": "N 79%, Mg 18%", "motion": "bends SiN₄ groups"}, {"frequency_cm-1": 546, "symmetry": "Bu", "relative_intensity": null, "raman_active": false, "kinetic_energy": "N 76%, Mg 20%", "motion": "bends SiN₄ groups"}, {"frequency_cm-1": 547, "symmetry": "Eu (⊥ c)", "relative_intensity": 5, "raman_active": false, "kinetic_energy": "N 76%", "motion": "bends SiN₄ groups"}, {"frequency_cm-1": 554, "symmetry": "Ag", "relative_intensity": null, "raman_active": true, "kinetic_energy": "N 89%", "motion": "bends SiN₄ groups"}, {"frequency_cm-1": 561, "symmetry": "Bg", "relative_intensity": null, "raman_active": true, "kinetic_energy": "N 59%, Si 26%", "motion": "bends SiN₄ groups"}, {"frequency_cm-1": 561, "symmetry": "Bu", "relative_intensity": null, "raman_active": false, "kinetic_energy": "N 63%, Si 24%", "motion": "bends SiN₄ groups"}, {"frequency_cm-1": 564, "symmetry": "Eu (⊥ c)", "relative_intensity": 43, "raman_active": false, "kinetic_energy": "N 65%, Si 22%", "motion": "bends SiN₄ groups"}, {"frequency_cm-1": 567, "symmetry": "Eg", "relative_intensity": null, "raman_active": true, "kinetic_energy": "N 68%, Si 24%", "motion": "bends SiN₄ groups"}, {"frequency_cm-1": 568, "symmetry": "Ag", "relative_intensity": null, "raman_active": true, "kinetic_energy": "N 62%, Si 23%", "motion": "bends SiN₄ groups"}, {"frequency_cm-1": 576, "symmetry": "Au (∥ c)", "relative_intensity": 7, "raman_active": false, "kinetic_energy": "N 79%, Mg 16%", "motion": "bends SiN₄ groups"}, {"frequency_cm-1": 580, "symmetry": "Eu (⊥ c)", "relative_intensity": 32, "raman_active": false, "kinetic_energy": "N 76%", "motion": "bends SiN₄ groups"}, {"frequency_cm-1": 592, "symmetry": "Au (∥ c)", "relative_intensity": 2, "raman_active": false, "kinetic_energy": "N 61%, Si 26%", "motion": "bends SiN₄ groups"}, {"frequency_cm-1": 595, "symmetry": "Eg", "relative_intensity": null, "raman_active": true, "kinetic_energy": "N 76%", "motion": "bends SiN₄ groups"}, {"frequency_cm-1": 603, "symmetry": "Ag", "relative_intensity": null, "raman_active": true, "kinetic_energy": "N 66%, Si 20%", "motion": "bends SiN₄ groups"}, {"frequency_cm-1": 604, "symmetry": "Au (∥ c)", "relative_intensity": 45, "raman_active": false, "kinetic_energy": "N 71%, Si 17%", "motion": "bends SiN₄ groups"}, {"frequency_cm-1": 611, "symmetry": "Bu", "relative_intensity": null, "raman_active": false, "kinetic_energy": "N 80%", "motion": "bends SiN₄ groups"}, {"frequency_cm-1": 618, "symmetry": "Bg", "relative_intensity": null, "raman_active": true, "kinetic_energy": "N 77%, Si 16%", "motion": "bends SiN₄ groups"}, {"frequency_cm-1": 618, "symmetry": "Eu (⊥ c)", "relative_intensity": 3, "raman_active": false, "kinetic_energy": "N 78%", "motion": "bends SiN₄ groups"}, {"frequency_cm-1": 624, "symmetry": "Ag", "relative_intensity": null, "raman_active": true, "kinetic_energy": "N 87%", "motion": "bends SiN₄ groups"}, {"frequency_cm-1": 626, "symmetry": "Au (∥ c)", "relative_intensity": 10, "raman_active": false, "kinetic_energy": "N 76%", "motion": "bends SiN₄ groups"}, {"frequency_cm-1": 633, "symmetry": "Eg", "relative_intensity": null, "raman_active": true, "kinetic_energy": "N 85%", "motion": "bends SiN₄ groups"}, {"frequency_cm-1": 636, "symmetry": "Bu", "relative_intensity": null, "raman_active": false, "kinetic_energy": "N 87%", "motion": "bends SiN₄ groups"}, {"frequency_cm-1": 637, "symmetry": "Bg", "relative_intensity": null, "raman_active": true, "kinetic_energy": "N 84%", "motion": "bends SiN₄ groups"}, {"frequency_cm-1": 724, "symmetry": "Ag", "relative_intensity": null, "raman_active": true, "kinetic_energy": "N 75%, Si 24%", "motion": "stretches Si–N antisymmetrically"}, {"frequency_cm-1": 729, "symmetry": "Au (∥ c)", "relative_intensity": 1, "raman_active": false, "kinetic_energy": "N 76%, Si 21%", "motion": "stretches Si–N antisymmetrically"}, {"frequency_cm-1": 730, "symmetry": "Bu", "relative_intensity": null, "raman_active": false, "kinetic_energy": "N 64%, Si 35%", "motion": "stretches Si–N antisymmetrically"}, {"frequency_cm-1": 731, "symmetry": "Eg", "relative_intensity": null, "raman_active": true, "kinetic_energy": "N 75%, Si 23%", "motion": "stretches Si–N antisymmetrically"}, {"frequency_cm-1": 736, "symmetry": "Eu (⊥ c)", "relative_intensity": 100, "raman_active": false, "kinetic_energy": "N 66%, Si 33%", "motion": "stretches Si–N antisymmetrically"}, {"frequency_cm-1": 738, "symmetry": "Bg", "relative_intensity": null, "raman_active": true, "kinetic_energy": "N 76%, Si 23%", "motion": "stretches Si–N antisymmetrically"}, {"frequency_cm-1": 746, "symmetry": "Au (∥ c)", "relative_intensity": 61, "raman_active": false, "kinetic_energy": "N 66%, Si 33%", "motion": "stretches Si–N antisymmetrically"}, {"frequency_cm-1": 752, "symmetry": "Eu (⊥ c)", "relative_intensity": 71, "raman_active": false, "kinetic_energy": "N 74%, Si 24%", "motion": "stretches Si–N antisymmetrically"}, {"frequency_cm-1": 755, "symmetry": "Ag", "relative_intensity": null, "raman_active": true, "kinetic_energy": "N 66%, Si 34%", "motion": "stretches Si–N antisymmetrically"}, {"frequency_cm-1": 759, "symmetry": "Eg", "relative_intensity": null, "raman_active": true, "kinetic_energy": "N 72%, Si 27%", "motion": "stretches Si–N antisymmetrically"}, {"frequency_cm-1": 764, "symmetry": "Au (∥ c)", "relative_intensity": 24, "raman_active": false, "kinetic_energy": "N 66%, Si 33%", "motion": "stretches Si–N antisymmetrically"}, {"frequency_cm-1": 765, "symmetry": "Eu (⊥ c)", "relative_intensity": 11, "raman_active": false, "kinetic_energy": "N 67%, Si 31%", "motion": "stretches Si–N antisymmetrically"}, {"frequency_cm-1": 771, "symmetry": "Bg", "relative_intensity": null, "raman_active": true, "kinetic_energy": "N 73%, Si 26%", "motion": "stretches Si–N antisymmetrically"}, {"frequency_cm-1": 781, "symmetry": "Bu", "relative_intensity": null, "raman_active": false, "kinetic_energy": "N 79%, Si 19%", "motion": "stretches Si–N"}, {"frequency_cm-1": 797, "symmetry": "Bg", "relative_intensity": null, "raman_active": true, "kinetic_energy": "N 69%, Si 30%", "motion": "stretches Si–N antisymmetrically"}, {"frequency_cm-1": 801, "symmetry": "Ag", "relative_intensity": null, "raman_active": true, "kinetic_energy": "N 91%", "motion": "stretches Si–N"}, {"frequency_cm-1": 809, "symmetry": "Bu", "relative_intensity": null, "raman_active": false, "kinetic_energy": "N 70%, Si 26%", "motion": "stretches Si–N antisymmetrically"}, {"frequency_cm-1": 821, "symmetry": "Eg", "relative_intensity": null, "raman_active": true, "kinetic_energy": "N 79%, Si 17%", "motion": "stretches Si–N"}, {"frequency_cm-1": 824, "symmetry": "Eu (⊥ c)", "relative_intensity": 17, "raman_active": false, "kinetic_energy": "N 91%", "motion": "stretches Si–N"}, {"frequency_cm-1": 824, "symmetry": "Au (∥ c)", "relative_intensity": 0, "raman_active": false, "kinetic_energy": "N 92%", "motion": "stretches Si–N"}, {"frequency_cm-1": 832, "symmetry": "Bu", "relative_intensity": null, "raman_active": false, "kinetic_energy": "N 82%", "motion": "stretches Si–N"}, {"frequency_cm-1": 839, "symmetry": "Eg", "relative_intensity": null, "raman_active": true, "kinetic_energy": "N 75%, Si 21%", "motion": "stretches Si–N antisymmetrically"}, {"frequency_cm-1": 842, "symmetry": "Bg", "relative_intensity": null, "raman_active": true, "kinetic_energy": "N 86%", "motion": "stretches Si–N"}, {"frequency_cm-1": 847, "symmetry": "Ag", "relative_intensity": null, "raman_active": true, "kinetic_energy": "N 71%, Si 25%", "motion": "stretches Si–N antisymmetrically"}]}, "ground_state": {"method": "r²SCAN", "program": "dft", "energy_above_hull_meV_per_atom": 0, "magnetic_order": "none"}, "notes_on_the_results": {"notes": ["The Born charges, as means over directions and each element's atoms, are 2.60 for Sr, 1.82 for Mg, 2.75 for Si and −2.70 for N. A line's dipole needn't follow from the mean Born charges, since their principal values run from −3.57 to −2.24 for N."]}, "run_times": {"this_property": ["r²SCAN DFPT Γ-point phonons, permittivity and Born charges with their ground state (72 atoms, 16 k-points, further k-points of its own for the field's response): 5.7 min on 16 vCPUs (AMD EPYC)."]}}